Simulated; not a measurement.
{"formula": "KTaO3", "space_group": "Pm-3m", "property": "the elastic constants, and the bulk, shear and Young's moduli", "method": {"name": "small strains, starting from the crystal as relaxed in LAK", "program": "VASP 6.6.1", "run_in": "LAK", "as_run": ["VASP strained the relaxed crystal, in LAK."], "in_general": "The cell is strained slightly along each independent direction, its atoms are relaxed, and the elastic constants are read from the stresses, in the ground state's own method and magnetic order. The moduli are Hill's means for a dense polycrystal at 0 K. They say how a perfect crystal gives at first, and nothing of when it yields or breaks. Our DFT code, VASP or ABINIT gives the forces and stresses, and our own scripts fit the constants to them. Outside our DFT code they also relax the atoms, and they correct VASP's stress for its cutoff."}, "notes": ["VASP strained the relaxed crystal, in LAK."], "values": {"bulk_modulus_in_GPa": 210, "shear_modulus_in_GPa": 135, "Young's_modulus_in_GPa": 333}, "structure": {"cell": {"a": 4.006}, "sites": [["K", "1a", 0, 0, 0], ["Ta", "1b", 0.5, 0.5, 0.5], ["O", "3c", 0, 0.5, 0.5]], "relaxed_in": "LAK", "starting_structure": "a measured one from the Crystallography Open Database"}, "notes_on_the_results": {"notes": ["Elastic constants in GPa (atoms relaxed under strains of about 1%): C₁₁ = 456, C₁₂ = 86.5, C₄₄ = 109.", "A polycrystal, by Hill's mean: bulk modulus 210 GPa, shear modulus 135 GPa, Young's modulus 333 GPa, Poisson's ratio 0.24."]}, "run_times": {"this_calculation": ["The learned potential PET-OMat, finite-difference Hessian to precondition DFT's relaxation, 2 runs (5 atoms): 1 s each on 4 vCPUs (AMD EPYC).", "VASP, LAK relaxation in a fixed cell for the elastic constants, 2 runs (5 atoms, 7×7×7 k-mesh, 1 step): 43 to 47 s each on 4 vCPUs (Intel Xeon).", "Together these used 6.1 vCPU-minutes."]}}